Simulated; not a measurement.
{"formula": "Sr3CaPt2", "space_group": "C2/m", "property": "Bader charges", "method": {"name": "r²SCAN, with Bader's analysis of the density", "program": "our DFT code", "known_error": "In our tests on over 100 crystals, our DFT code's and VASP's mean charges of an element differed by 0.01 e in the median, and by about 0.3 e at most, in perchlorates, where our DFT code's match a calculation with all the electrons."}, "notes": ["Sites are numbered by element in the order of the structure's list, and are given only where an element's atoms differ by 0.05 e or more.", "A Bader charge is not an oxidation state: in a salt it's usually smaller, and in an alloy it also counts how the atoms share the space.", "Our own script averages the atoms' charges, and gives any maximum of the density on a bond between two like atoms of a non-metal or metalloid to those atoms.", "Electrons between the atoms, as in an electride, count as an atom's unless the density has a maximum there.", "The values leave out spin–orbit coupling."], "values": {"mean_charges_e": {"Sr": 1.11, "Ca": 1.29, "Pt": -2.3}, "charges_of_unlike_sites_e": {"Sr1": 1.04, "Sr2": 1.21, "Sr3": 1.07}, "mean_basin_volumes_Å3": {"Sr": 29.2, "Ca": 16.2, "Pt": 51.9}}, "structure": {"cell": {"a": 17.296, "b": 4.597, "c": 11.613, "beta": 115.87}, "sites": [["Sr", "4i", 0.0512, 0, 0.2369], ["Sr", "4i", 0.217, 0, 0.6059], ["Sr", "4i", 0.3372, 0, 0.9885], ["Ca", "4i", 0.4266, 0, 0.3441], ["Pt", "4i", 0.142, 0, 0.8224], ["Pt", "4i", 0.3851, 0, 0.5697]], "relaxed_in": "r²SCAN", "starting_structure": "a calculated one from the Alexandria database"}, "ground_state": {"method": "r²SCAN", "program": "our DFT code", "energy_above_hull_meV_per_atom": 22, "magnetic_order": "none"}, "run_times": {"this_property": ["Our DFT code, r²SCAN single point with Bader charges (12 atoms, 240 k-points): 22 s on 16 vCPUs (AMD EPYC)."]}}